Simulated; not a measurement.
{"formula": "RbHgScF6", "space_group": "P312", "property": "band gap", "method": {"name": "HSE06, without phonons or spin–orbit coupling, but for the values that name the coupling", "program": "dft"}, "notes": ["The change that spin–orbit coupling makes to the gap is from HSE06 made self-consistent with it.", "Coordinates of k are in the reciprocal axes of the conventional cell."], "values": {"band_gap_eV": 5.41, "gap_type": "direct", "valence_top_at": "Γ", "conduction_bottom_at": "Γ", "least_direct_gap_eV": 5.41, "band_gap_with_spin_orbit_eV": 5.26, "gap_type_with_spin_orbit": "indirect, but nearly direct", "least_direct_gap_with_spin_orbit_eV": 5.28}, "structure": {"cell": {"a": 5.906, "c": 5.725}, "sites": [["Rb", "1a", 0, 0, 0], ["Hg", "1d", "1/3", "2/3", 0.5], ["Sc", "1f", "2/3", "1/3", 0.5], ["F", "6l", 0.3966, 0.0354, 0.3028]], "relaxed_in": "r²SCAN", "starting_structure": "a calculated one from the Alexandria database"}, "ground_state": {"method": "r²SCAN", "program": "dft", "energy_above_hull_meV_per_atom": 55, "band_gap_eV": 4.01, "band_gap_with_spin_orbit_eV": 3.86, "magnetic_order": "none"}, "notes_on_the_results": {"notes": ["The valence bands are as high at a point near k = (0, 0, 0.25), to within 0.01 eV."], "on_the_method": {"known_error": "In our tests on ten ionic halides to which it gave 4 to 6 eV, HSE06 was 1.1 to 2.6 eV narrower than the measured band gap."}}, "run_times": {"this_property": ["HSE06 single point with band energies, 2 runs (9 atoms, bands at 1 k-point): 12 s (3×3×3 k-mesh) and 26 s (4×4×4 k-mesh) on 16 vCPUs (Intel Xeon).", "HSE06+SOC single point with band energies (9 atoms, 3×3×3 k-mesh, bands at 1 k-point): 1.8 min on 16 vCPUs (Intel Xeon).", "Together these used 39 vCPU-minutes."]}}